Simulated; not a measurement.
{"formula": "K3Zn2F7", "space_group": "I4/mmm", "property": "infrared spectrum", "method": {"name": "r²SCAN, from the harmonic vibrations at Γ and the Born charges", "program": "dft", "known_error": "In our tests of r²SCAN on 200 measured infrared and Raman lines of 41 crystals, half of the frequencies were within 1.6% and nine in ten within 7%, soft ones worst, but no intensity was compared with a measurement."}, "notes": ["By symmetry, the optical modes are 4A1g + B1g + 5Eg, seen in Raman spectra alone; 5A2u + 6Eu, seen in infrared spectra alone; and B2u, seen in neither.", "Only a few kinds of bond are examined in naming a mode's motion, so it may also stretch others.", "The lines are at their harmonic, transverse frequencies. Stability away from Γ wasn't calculated. Intensities are areas, averaged over directions and for a mole of the formula as it's written. A relative one has the largest as 100, and is null where symmetry forbids the line. Brackets give the direction of the field that is absorbed. Only the main shares of the kinetic energy are given.", "The remaining notes are on the crystal's structure and ground state.", "The gap of a halide in r²SCAN is typically 25 to 35% too narrow, by our tests."], "structure": {"cell": {"a": 4.05, "c": 21.085}, "sites": [["K", "2a", 0, 0, 0], ["K", "4e", 0, 0, 0.1844], ["Zn", "4e", 0, 0, 0.4035], ["F", "2b", 0, 0, 0.5], ["F", "4e", 0, 0, 0.3083], ["F", "8g", 0, 0.5, 0.0949]], "relaxed_in": "r²SCAN", "starting_structure": "a measured one from the Crystallography Open Database"}, "values": {"infrared_active_lines": 11, "strongest_line_cm-1": 195, "its_intensity_km_per_mol": 686, "total_intensity_km_per_mol": 2283, "highest_polar_longitudinal_frequency_cm-1": 484, "lines": [{"frequency_cm-1": 65, "symmetry": "Eg", "relative_intensity": null, "raman_active": true, "kinetic_energy": "Zn 37%, F 32%, K 31%"}, {"frequency_cm-1": 104, "symmetry": "Eu (⊥ c)", "relative_intensity": 1, "raman_active": false, "kinetic_energy": "K 95%"}, {"frequency_cm-1": 125, "symmetry": "Eg", "relative_intensity": null, "raman_active": true, "kinetic_energy": "K 66%, Zn 18%, F 16%"}, {"frequency_cm-1": 127, "symmetry": "Eu (⊥ c)", "relative_intensity": 43, "raman_active": false, "kinetic_energy": "K 63%, F 27%"}, {"frequency_cm-1": 143, "symmetry": "A1g", "relative_intensity": null, "raman_active": true, "kinetic_energy": "F 38%, Zn 35%, K 27%"}, {"frequency_cm-1": 150, "symmetry": "Eu (⊥ c)", "relative_intensity": 2, "raman_active": false, "kinetic_energy": "F 80%"}, {"frequency_cm-1": 151, "symmetry": "A2u (∥ c)", "relative_intensity": 9, "raman_active": false, "kinetic_energy": "K 79%"}, {"frequency_cm-1": 155, "symmetry": "Eg", "relative_intensity": null, "raman_active": true, "kinetic_energy": "F 91%"}, {"frequency_cm-1": 163, "symmetry": "A2u (∥ c)", "relative_intensity": 11, "raman_active": false, "kinetic_energy": "K 82%"}, {"frequency_cm-1": 173, "symmetry": "Eu (⊥ c)", "relative_intensity": 3, "raman_active": false, "kinetic_energy": "F 98%"}, {"frequency_cm-1": 174, "symmetry": "B2u", "relative_intensity": null, "raman_active": false, "kinetic_energy": "F 100%"}, {"frequency_cm-1": 178, "symmetry": "A1g", "relative_intensity": null, "raman_active": true, "kinetic_energy": "K 66%, Zn 29%"}, {"frequency_cm-1": 179, "symmetry": "B1g", "relative_intensity": null, "raman_active": true, "kinetic_energy": "F 100%"}, {"frequency_cm-1": 190, "symmetry": "Eg", "relative_intensity": null, "raman_active": true, "kinetic_energy": "F 70%, Zn 29%"}, {"frequency_cm-1": 195, "symmetry": "Eu (⊥ c)", "relative_intensity": 100, "raman_active": false, "kinetic_energy": "F 67%, Zn 33%"}, {"frequency_cm-1": 233, "symmetry": "A2u (∥ c)", "relative_intensity": 42, "raman_active": false, "kinetic_energy": "F 62%, Zn 36%"}, {"frequency_cm-1": 292, "symmetry": "A1g", "relative_intensity": null, "raman_active": true, "kinetic_energy": "F 81%"}, {"frequency_cm-1": 372, "symmetry": "A2u (∥ c)", "relative_intensity": 36, "raman_active": false, "kinetic_energy": "F 89%", "motion": "stretches Zn–F"}, {"frequency_cm-1": 402, "symmetry": "A1g", "relative_intensity": null, "raman_active": true, "kinetic_energy": "F 77%, Zn 22%", "motion": "stretches Zn–F"}, {"frequency_cm-1": 423, "symmetry": "Eg", "relative_intensity": null, "raman_active": true, "kinetic_energy": "F 90%", "motion": "stretches Zn–F"}, {"frequency_cm-1": 425, "symmetry": "Eu (⊥ c)", "relative_intensity": 76, "raman_active": false, "kinetic_energy": "F 91%", "motion": "stretches Zn–F"}, {"frequency_cm-1": 438, "symmetry": "A2u (∥ c)", "relative_intensity": 9, "raman_active": false, "kinetic_energy": "F 93%", "motion": "stretches Zn–F"}]}, "ground_state": {"method": "r²SCAN", "program": "dft", "energy_above_hull_meV_per_atom": 0, "magnetic_order": "none"}, "notes_on_the_results": {"notes": ["The Born charges, as means over directions and each element's atoms, are 1.17 for K, 2.24 for Zn and −1.14 for F. A line's dipole needn't follow from the mean Born charges, since their principal values run from −1.68 to −0.85 for F."]}, "run_times": {"this_property": ["r²SCAN DFPT Γ-point phonons, permittivity and Born charges with their ground state (12 atoms, 64 k-points, further k-points of its own for the field's response): 53 s on 4 vCPUs (Intel Xeon 6975P-C)."]}}